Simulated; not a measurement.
{"formula": "NaAgAs2O6", "space_group": "C2/c", "property": "refractive index and optical absorption", "method": {"name": "r²SCAN by independent particles, moved to HSE06's gap, without excitons, local fields, phonons or spin–orbit coupling", "program": "dft", "known_error": "In our tests on 54 crystals with direct gaps over 1.2 eV, it missed the refractive index measured below the gap by 3% on average, while Abbe numbers were about a quarter too high, and absorption near the edge was often only half the measured."}, "notes": ["The onsets share the error of HSE06's gap. In our tests on 80 compounds of Cu or Ag, HSE06 missed the measured gap by 0.35 eV on average, and was usually too narrow.", "The remaining notes are on the crystal's structure and ground state.", "r²SCAN puts Cu's and Ag's filled d levels too high, so such a compound's gap is typically 0.8 to 1.5 eV too narrow, and can close."], "structure": {"cell": {"a": 10.705, "b": 9.994, "c": 5.275, "beta": 104}, "sites": [["Na", "4e", 0, 0.1008, 0.25], ["Ag", "4e", 0, 0.7202, 0.25], ["As", "8f", 0.2139, 0.4101, 0.2528], ["O", "8f", 0.1286, 0.0808, 0.6677], ["O", "8f", 0.1388, 0.2685, 0.1598], ["O", "8f", 0.1475, 0.4692, 0.5089]], "relaxed_in": "r²SCAN", "starting_structure": "a calculated one from the Alexandria database"}, "values": {"refractive_index_at_long_wavelengths": 1.78, "electronic_permittivity": 3.17, "refractive_index_at_589_nm": 1.81, "refractive_index_at_589_nm_by_polarisation": {"at 6° from c": 1.78, "along b": 1.81, "nearly perpendicular to the bc plane": 1.84}, "birefringence_at_long_wavelengths": 0.055, "birefringence_at_589_nm": 0.054, "abbe_number": 32, "onset_of_direct_absorption_at_1_per_μm_eV": 3.58, "onset_above_band_gap_eV": 0.6, "onset_of_direct_absorption_at_10_per_μm_eV": 5.35, "direct_absorption_at_589_nm_per_μm": 0, "efficiency_of_an_ideal_solar_cell_0.5_μm_thick_by_direct_absorption_percent": 1.3}, "ground_state": {"method": "r²SCAN", "program": "dft", "energy_above_hull_meV_per_atom": 18, "magnetic_order": "none"}, "notes_on_the_results": {"notes": ["Every transition is moved up by 1.29 eV, which makes the least direct gap 3.04 eV, as in HSE06. The band gap in HSE06 is 2.98 eV, and without phonons nothing is absorbed between the two.", "The transition across r²SCAN's least direct gap, at Γ, is weak: its Kane energy 2|p|²/m is 0.02 eV, as a mean over polarisations. The first transition at that point whose mean Kane energy is 1 eV or more lies 1.84 eV higher.", "Direct absorption that is under 1 per μm, but can still matter in a thick piece, begins at the least direct gap of 3.04 eV.", "Some polarisation reaches 1 per μm at 3.42 eV, and at 4.04 eV all of them do, a spread of 0.62 eV. The first polarisation lies at 32° from a and the last at 45° from c, 89° apart.", "Sunlight (AM1.5G) offers 1.9 mA/cm² above the band gap of 2.98 eV, of which a film 500 nm thick on a mirror, with no reflection at its front, absorbs 0.5 by direct transitions. With only the radiative loss of a perfect absorber with that gap, a film's efficiency would be 1.3%."]}, "run_times": {"this_property": ["HSE06 single point with band energies (20 atoms, 45 k-points, bands at 6 k-points): 22 s on 16 vCPUs (AMD EPYC).", "r²SCAN single point with independent-particle optics (20 atoms, 75 k-points, 154 bands, k·p interpolation between the k-points): 2.5 min on 4 vCPUs (Intel Xeon).", "r²SCAN single point with independent-particle optics (20 atoms, 75 k-points, 1 k-point for the optics, 29 empty bands): 48 s on 4 vCPUs (Intel Xeon).", "Together these used 19 vCPU-minutes."]}}